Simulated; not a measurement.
{"formula": "Gd2Si2O7", "space_group": "P2_1/c", "property": "dielectric response", "method": {"name": "r²SCAN finite displacements for the vibrations and the Born charges, by forces and Berry phases, and HSE06 perturbation theory for the electronic permittivity, at 0 K, in its magnetic order", "program": "dft", "known_error": "In our tests of this method on magnetic insulators in which HSE06 gave a value, most of them with a U, the electronic permittivity was typically 5% from the measured one (12 crystals, whose mean errors reached 10%), and the static one typically 7% (15, many measured at room temperature, whose mean errors reached 21%)."}, "notes": ["Perturbation theory here doesn't take r²SCAN with spin, so the electronic permittivity is HSE06's, on the same structure.", "The indices and the reflectance, at normal incidence, hold well below the gap and above the vibrations, and the polarisability is by Clausius and Mossotti's relation. A single permittivity is a mean over directions, and the single index and the reflectance follow from the mean electronic permittivity. The principal indices are listed lowest first, and the birefringence is their spread.", "Tensors have x along a and y in the plane of a and b, and a Born tensor is that of the atom at its site's listed position, with a row for each direction of the field. An element's sites are numbered in the structure's order.", "The listed frequencies are harmonic, at Γ and transverse, with each degenerate set given once. Stability away from Γ wasn't calculated.", "The remaining notes are on the crystal's structure and ground state.", "The measured crystal that matches it was made under high pressure, and may be only metastable at normal pressure.", "A real form can lie above another if it is made at high pressure or temperature. DFT can also misrank two forms, as r²SCAN puts rutile above anatase, and hcp Co above bcc.", "The gap in r²SCAN is typically 20 to 30% too narrow, by our tests.", "r²SCAN can choose the wrong magnetic order, or give one to a crystal that really has none."], "caution": "The crystal's structure or ground state is in some doubt; see the notes after the results.", "structure": {"cell": {"a": 6.561, "b": 6.658, "c": 12.551, "beta": 107.79}, "sites": [["Gd", "4e", 0.0284, 0.1084, 0.3624], ["Gd", "4e", 0.3483, 0.1783, 0.1545], ["Si", "4e", 0.2098, 0.5766, 0.3894], ["Si", "4e", 0.3967, 0.674, 0.085], ["O", "4e", 0.0033, 0.7217, 0.3328], ["O", "4e", 0.1619, 0.108, 0.9601], ["O", "4e", 0.2241, 0.0113, 0.5487], ["O", "4e", 0.2901, 0.6685, 0.6505], ["O", "4e", 0.2972, 0.5092, 0.2873], ["O", "4e", 0.3742, 0.0901, 0.341], ["O", "4e", 0.4074, 0.7167, 0.4683]], "relaxed_in": "r²SCAN", "starting_structure": "a measured one from the Crystallography Open Database"}, "values": {"static_permittivity": 13.1, "electronic_permittivity": 3.35, "ionic_permittivity": 9.71, "refractive_index": 1.83, "principal_refractive_indices": [1.817, 1.827, 1.846], "birefringence": 0.029, "reflectance_below_the_gap": 0.086, "electronic_polarisability_Å3_per_formula_unit": 13.7, "static_permittivity_tensor": [[12.0, 0, 0.7], [0, 13.2, 0], [0.7, 0, 14.0]], "electronic_permittivity_tensor": [[3.36, 0, 0.03], [0, 3.3, 0], [0.03, 0, 3.38]], "born_charges_e": [{"site": "Gd1", "mean": 3.93, "tensor": [[4.21, 0.25, 0.15], [0.22, 3.66, 0.09], [0.14, 0.19, 3.91]]}, {"site": "Gd2", "mean": 4.03, "tensor": [[3.89, -0.29, -0.07], [-0.16, 4.0, -0.02], [-0.02, -0.02, 4.19]]}, {"site": "Si1", "mean": 3.14, "tensor": [[3.07, -0.17, -0.06], [0.07, 3.13, -0.34], [0.01, -0.12, 3.21]]}, {"site": "Si2", "mean": 3.27, "tensor": [[3.25, 0.1, 0.19], [0.11, 3.26, 0.02], [0.12, -0.17, 3.31]]}, {"site": "O1", "mean": -2.09, "tensor": [[-2.36, 0.4, -0.1], [0.29, -2.04, 0.08], [-0.1, 0.02, -1.87]]}, {"site": "O2", "mean": -2.04, "tensor": [[-1.41, 0.42, -0.05], [0.41, -2.4, -0.15], [-0.06, -0.11, -2.32]]}, {"site": "O3", "mean": -2.15, "tensor": [[-2.02, 0.19, -0.12], [0.21, -2.3, 0.25], [-0.1, 0.18, -2.12]]}, {"site": "O4", "mean": -2.03, "tensor": [[-1.94, 0.09, 0.07], [0.07, -2.58, 0.21], [0.07, 0.18, -1.57]]}, {"site": "O5", "mean": -2.03, "tensor": [[-2.29, 0.05, 0.03], [0.1, -1.6, -0.06], [0.03, -0.08, -2.21]]}, {"site": "O6", "mean": -2.06, "tensor": [[-2.6, -0.16, -0.17], [-0.14, -1.45, 0.01], [-0.15, -0.01, -2.14]]}, {"site": "O7", "mean": -1.96, "tensor": [[-1.8, -0.07, 0.14], [-0.13, -1.68, -0.6], [0.06, -0.7, -2.39]]}], "infrared_active_frequencies_cm-1": [53, 66, 80, 96, 106, 121, 126, 137, 146, 167, 183, 184, 185, 191, 208, 219, 222, 243, 251, 254, 254, 260, 273, 280, 300, 315, 316, 329, 356, 363, 372, 381, 382, 428, 431, 439, 469, 470, 481, 494, 495, 505, 513, 530, 554, 554, 571, 728, 732, 843, 845, 871, 874, 904, 904, 919, 926, 945, 961, 977, 983, 1000, 1030], "permittivity_that_each_adds": [0.63, 0.02, 0.16, 0.16, 0.18, 0.14, 0.15, 0.0, 0.15, 1.9, 1.09, 0.1, 0.49, 1.65, 0.02, 0.03, 0.21, 0.3, 0.04, 0.09, 0.04, 0.23, 0.01, 0.0, 0.01, 0.1, 0.06, 0.07, 0.03, 0.02, 0.02, 0.01, 0.06, 0.02, 0.07, 0.08, 0.06, 0.04, 0.2, 0.02, 0.08, 0.09, 0.0, 0.09, 0.01, 0.01, 0.02, 0.08, 0.0, 0.01, 0.07, 0.13, 0.07, 0.03, 0.01, 0.04, 0.05, 0.08, 0.0, 0.06, 0.05, 0.07, 0.01], "other_optical_frequencies_cm-1": [62, 73, 77, 83, 97, 101, 107, 118, 118, 140, 142, 150, 170, 171, 193, 197, 208, 213, 232, 238, 241, 252, 256, 272, 280, 282, 286, 292, 303, 324, 348, 351, 365, 371, 373, 394, 416, 430, 437, 459, 466, 489, 495, 509, 521, 533, 540, 544, 570, 570, 727, 732, 841, 841, 895, 896, 904, 910, 934, 939, 942, 946, 963, 983, 985, 1006], "highest_polar_longitudinal_frequency_cm-1": 1061}, "ground_state": {"method": "r²SCAN", "program": "dft", "energy_above_hull_meV_per_atom": 12, "magnetic_order": "ferrimagnetic", "kind_of_order_is_decided_in_this_method": false}, "notes_on_the_results": {"notes": ["Of the 9.71 that the ions add to the mean permittivity, 1.90 comes from the vibration at 167 cm⁻¹ (kinetic energy 47% O, 34% Gd and 19% Si), 1.65 from that at 191 cm⁻¹ (50% O, 35% Gd and 15% Si) and 1.09 from that at 183 cm⁻¹ (63% O, 24% Gd and 13% Si). The lowest vibration that adds 0.1 or more is at 53 cm⁻¹ (75% Gd and 16% O), and adds 0.63. The polar vibrations' mean frequency, weighted by what each adds and taken over inverse squares, is 139 cm⁻¹.", "The lowest optical vibration's kinetic energy is 75% Gd and 16% O, and the highest one's 59% O and 41% Si.", "The structure's symmetry forbids piezoelectricity.", "For comparison, the crystal was relaxed again and calculated wholly in PBEsol. Its volume there is 1.3% smaller. That gives a mean electronic permittivity of 3.89 and a static one of 14.3, with the lowest vibration at 51 cm⁻¹. That relaxation, and any run in PBEsol with phonons or Berry phases, count in this record's times, but not in its values.", "The remaining notes are on the crystal's structure and ground state.", "The crystal lies 12 meV per atom above another structure of this formula, a measured one (COD 8103805) in space group P-1.", "The magnetic order is undecided, since the lowest states are too close to rank with confidence. Its opposed Gd moments are equal, as in an antiferromagnet, and it counts as ferrimagnetic only because no symmetry relates their sites."]}, "run_times": {"this_property": ["r²SCAN finite-difference Γ-point phonons with their ground state (44 atoms, 24 k-points, spin-polarised): 47 min on 16 vCPUs (AMD EPYC).", "r²SCAN single point with Berry-phase polarisation, 67 runs (44 atoms, 32 k-points, spin-polarised): 2.7 to 7.2 min each on 16 vCPUs, summing to 5.0 h.", "HSE06 single point (44 atoms, 9 k-points, spin-polarised): 73 s on 16 vCPUs (AMD EPYC).", "HSE06 DFPT permittivity and Born charges with their ground state (44 atoms, 9 k-points, spin-polarised): 20 min on 32 vCPUs (AMD EPYC).", "PBEsol single point, 2 runs (44 atoms, spin-polarised): 26 s (24 k-points) and 28 s (72 k-points) on 16 vCPUs.", "PBEsol relaxation (44 atoms, 24 k-points, spin-polarised, 6 steps): 33 s on 16 vCPUs (AMD EPYC).", "PBEsol single point with band energies, 3 runs (44 atoms, 72 k-points, spin-polarised): from 54 s (bands at 20 k-points) to 59 s (bands at 55 k-points) on 16 vCPUs (AMD EPYC), summing to 2.8 min.", "PBEsol DFPT Γ-point phonons, permittivity and Born charges with their ground state (44 atoms, 24 k-points, 96-point k-mesh for the field's response in a reduced basis, spin-polarised): 75 min on 16 vCPUs (AMD EPYC).", "Together these used 125 vCPU-hours."]}}